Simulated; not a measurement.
{"material": "amorphous Ti₀.₇La₀.₃O₁.₅₉N₀.₁₈ on Si", "family": "amorphous insulators on silicon, germanium and other cubic channels", "design": {"channel": "Si", "host": "Ti", "guest": "La", "share": 0.3, "nitrogen": 0.1}, "what": "one periodic stack of amorphous Ti₀.₇La₀.₃O₁.₅₉N₀.₁₈ and Si(001), with two interfaces", "formula": "La12Ti28N8O78Si88", "method": "A stack is periodic, with two abrupt interfaces on Si(001), and has no native oxide, interlayer, hydrogen or fixed charge. The insulator has just enough extra anions to take the electrons of the faces' cut bonds. The insulator was melted and quenched between the faces by the learned potential PET-MAD, with every mass set to 25 u, under restraints that keep the channel whole, its back bonds free of anions, the anions apart and the film unpolarised. Then r²SCAN relaxed it for up to about eight steps at one k-point, with the channel's inner planes held, and lined up the two sides by the potentials at their atoms. The insulator's edges are medians over 6 cells of the glass alone, which PET-MAD quenched and r²SCAN relaxed. They are from PBE0 with 1/ε∞ of exact exchange, in one snapshot of PET-MAD's zero-point and 300 K vibrations. The channel's edges are HSE06's at r²SCAN's lattice, with the valence edge raised as spin–orbit coupling raises r²SCAN's. The code is our DFT code, but for the channel's lattice and spin–orbit shift and the glass's ε∞, which are VASP's.", "check_against_measurements": {"summary": "This method failed its check, against internal photoemission from one group on 12 channels and photoemission from seven groups on silicon. Between channels, a change in the insulator's conduction edge over the channel's valence edge was 0.68 eV off (root mean square), where 0.5 was allowed and predicting no change gives 0.70. A change of insulator was 0.69 eV off for electrons, against 0.64, and 0.87 for holes, against 0.92. Without silica, both were about twice as far off as predicting no change. Against internal photoemission, the conduction edges of insulators other than silica lay 0.5 eV too low on silicon, on average, and 0.5 eV too high on germanium. Barriers for holes were 0.7 eV too high on average, and Al₂O₃'s and HfO₂'s on silicon 0.9 to 2.3 eV too high. Nine of the alloy channels weren't compared, SiGe among them. The channel's gap, which the barrier for electrons subtracts, is unchecked, as are the density, the permittivity and the bonds.", "properties": {}}, "caveats": ["The potential feels no long-range field, and it sets where the ions near the interface end up, and so the interface's dipole. Melting eight pairs again in r²SCAN moved their mean barriers by up to 0.7 eV, and the standard errors leave that out.", "A stack has a gap if r²SCAN gives it over 0.3 eV at its one k-point. The others are averaged in, and the mean is unsound if they are the majority.", "By our own rule, a cell is partly crystallised if its cations' strongest Bragg peak is over half a perfect crystal's. Glassy ones have 0.15 to 0.4 of it, and some lie between.", "The hybrid's gaps of these glasses can miss those of real films by about 2 eV either way. Silica's is 9.9 eV against a measured 8.9 (Afanas'ev and Stesmans, 2000)."], "against_photoemission": "This very pair wasn't compared. In the check's TiO₂ on Si, the barrier for holes is 1.13 eV above one group's measured value. Nitrogen moves the valence edge, and this design may miss by another amount.", "this_stack": {"electron_barrier_ev": 0.179, "hole_barrier_ev": 2.946, "r2scan_gap_at_one_k_point_ev": 0.539}, "mean_of_all_stacks": {"electron_barrier_ev": 0.541, "hole_barrier_ev": 2.58, "percent_with_a_gap": 100.0}, "partly_crystallised": false, "strongest_bragg_peak_of_the_cations": 0.244, "mean_atom_of_the_channel_faces": {"bonds_to_insulator_anions": 2.0, "bonds_to_insulator_cations": 0.0, "bonds_along_the_face": 0.0, "share_with_under_four_bonds": 0.0}, "largest_force_left_ev_angstrom": 0.121, "quench_ps": 13.8, "structure_from_learned_potential": {"lattice_angstrom": [[10.88, 0.0, 0.0], [0.0, 10.88, 0.0], [0.0, 0.0, 30.482]], "sites_fractional": [["Si", 0.9819, 0.9718, 0.4483], ["Si", 0.2636, 0.2609, 0.4471], ["Si", 0.0155, 0.5199, 0.443], ["Si", 0.2229, 0.7228, 0.4426], ["Si", 0.5282, 0.004, 0.4414], ["Si", 0.7182, 0.2287, 0.4494], ["Si", 0.4821, 0.4624, 0.453], ["Si", 0.7816, 0.7582, 0.4489], ["Si", 0.1278, 0.3733, 0.4016], ["Si", 0.3723, 0.1152, 0.4035], ["Si", 0.1188, 0.8688, 0.4001], ["Si", 0.3802, 0.6151, 0.4063], ["Si", 0.6192, 0.3692, 0.402], ["Si", 0.8737, 0.1237, 0.407], ["Si", 0.6391, 0.8639, 0.401], ["Si", 0.8765, 0.6248, 0.3989], ["Si", 0.9973, 0.2475, 0.3592], ["Si", 0.2468, 0.9965, 0.3576], ["Si", 0.9978, 0.7482, 0.3545], ["Si", 0.2528, 0.5, 0.3576], ["Si", 0.4949, 0.245, 0.3572], ["Si", 0.7538, 0.0012, 0.3576], ["Si", 0.4998, 0.7455, 0.3592], ["Si", 0.7463, 0.4965, 0.3578], ["Si", 0.125, 0.125, 0.3123], ["Si", 0.375, 0.375, 0.3123], ["Si", 0.125, 0.625, 0.3123], ["Si", 0.375, 0.875, 0.3123], ["Si", 0.625, 0.125, 0.3123], ["Si", 0.875, 0.375, 0.3123], ["Si", 0.625, 0.625, 0.3123], ["Si", 0.875, 0.875, 0.3123], ["Si", 0.0, 0.0, 0.2677], ["Si", 0.25, 0.25, 0.2677], ["Si", 0.0, 0.5, 0.2677], ["Si", 0.25, 0.75, 0.2677], ["Si", 0.5, 0.0, 0.2677], ["Si", 0.75, 0.25, 0.2677], ["Si", 0.5, 0.5, 0.2677], ["Si", 0.75, 0.75, 0.2677], ["Si", 0.125, 0.375, 0.2231], ["Si", 0.375, 0.125, 0.2231], ["Si", 0.125, 0.875, 0.2231], ["Si", 0.375, 0.625, 0.2231], ["Si", 0.625, 0.375, 0.2231], ["Si", 0.875, 0.125, 0.2231], ["Si", 0.625, 0.875, 0.2231], ["Si", 0.875, 0.625, 0.2231], ["Si", 0.0, 0.25, 0.1785], ["Si", 0.25, 0.0, 0.1785], ["Si", 0.0, 0.75, 0.1785], ["Si", 0.25, 0.5, 0.1785], ["Si", 0.5, 0.25, 0.1785], ["Si", 0.75, 0.0, 0.1785], ["Si", 0.5, 0.75, 0.1785], ["Si", 0.75, 0.5, 0.1785], ["Si", 0.125, 0.125, 0.1338], ["Si", 0.375, 0.375, 0.1338], ["Si", 0.125, 0.625, 0.1338], ["Si", 0.375, 0.875, 0.1338], ["Si", 0.625, 0.125, 0.1338], ["Si", 0.875, 0.375, 0.1338], ["Si", 0.625, 0.625, 0.1338], ["Si", 0.875, 0.875, 0.1338], ["Si", 0.9966, 0.0036, 0.0872], ["Si", 0.2505, 0.2494, 0.089], ["Si", 0.0007, 0.4978, 0.0887], ["Si", 0.2483, 0.7506, 0.0881], ["Si", 0.4974, 0.0039, 0.0876], ["Si", 0.7507, 0.2496, 0.0876], ["Si", 0.4925, 0.5058, 0.0888], ["Si", 0.7443, 0.7579, 0.0907], ["Si", 0.1273, 0.3722, 0.0436], ["Si", 0.3739, 0.1288, 0.0416], ["Si", 0.1236, 0.8744, 0.0433], ["Si", 0.3652, 0.6271, 0.0402], ["Si", 0.6179, 0.3767, 0.0475], ["Si", 0.876, 0.1307, 0.0393], ["Si", 0.6298, 0.8877, 0.0429], ["Si", 0.8643, 0.6241, 0.05], ["Si", 0.028, 0.2346, 0.9948], ["Si", 0.2277, 0.0192, 0.9976], ["Si", 0.9684, 0.7609, 0.0056], ["Si", 0.2607, 0.4698, 0.9934], ["Si", 0.4863, 0.2782, 0.9978], ["Si", 0.7779, 0.9856, 0.9915], ["Si", 0.5221, 0.7396, 0.0029], ["Si", 0.7205, 0.5217, 0.0048], ["O", 0.1251, 0.6166, 0.4596], ["O", 0.5505, 0.4853, 0.4988], ["N", 0.0144, 0.9037, 0.8839], ["O", 0.4032, 0.6484, 0.8989], ["O", 0.6242, 0.2698, 0.6019], ["Ti", 0.126, 0.1705, 0.7358], ["O", 0.9717, 0.1316, 0.7285], ["Ti", 0.6957, 0.1364, 0.6297], ["O", 0.5267, 0.7299, 0.6749], ["O", 0.6118, 0.1205, 0.4607], ["O", 0.2267, 0.029, 0.7304], ["O", 0.539, 0.8791, 0.8738], ["La", 0.6846, 0.1574, 0.7993], ["Ti", 0.1179, 0.3546, 0.8053], ["N", 0.7544, 0.0241, 0.9382], ["O", 0.1566, 0.1834, 0.6731], ["O", 0.7636, 0.0314, 0.7366], ["Ti", 0.028, 0.8712, 0.6037], ["O", 0.1469, 0.1888, 0.7987], ["O", 0.0184, 0.7252, 0.6371], ["O", 0.0513, 0.0224, 0.4919], ["O", 0.8964, 0.1324, 0.8704], ["Ti", 0.8518, 0.9815, 0.8867], ["O", 0.9273, 0.7499, 0.8125], ["O", 0.2087, 0.4979, 0.803], ["O", 0.1358, 0.7215, 0.7629], ["O", 0.6952, 0.5096, 0.673], ["O", 0.5139, 0.5369, 0.6089], ["O", 0.1239, 0.1199, 0.9811], ["O", 0.3472, 0.1412, 0.8801], ["Ti", 0.2901, 0.5939, 0.7588], ["Ti", 0.8831, 0.9966, 0.6994], ["Ti", 0.2138, 0.0148, 0.6655], ["O", 0.3015, 0.6825, 0.6278], ["La", 0.8484, 0.4109, 0.7222], ["O", 0.2993, 0.081, 0.6201], ["O", 0.1489, 0.385, 0.6148], ["La", 0.7592, 0.2665, 0.9228], ["O", 0.1825, 0.5752, 0.6986], ["O", 0.3242, 0.3464, 0.6638], ["Ti", 0.167, 0.4147, 0.6797], ["O", 0.1419, 0.347, 0.7372], ["La", 0.7558, 0.4906, 0.5256], ["O", 0.9979, 0.6921, 0.9586], ["Ti", 0.0672, 0.4234, 0.9144], ["O", 0.9511, 0.376, 0.7973], ["La", 0.5832, 0.9347, 0.7093], ["O", 0.1771, 0.6867, 0.8678], ["O", 0.6008, 0.1677, 0.8705], ["Ti", 0.3148, 0.563, 0.8571], ["Ti", 0.0716, 0.8019, 0.8409], ["O", 0.3861, 0.6321, 0.8099], ["Ti", 0.853, 0.4744, 0.8327], ["O", 0.2783, 0.5533, 0.5459], ["Ti", 0.8482, 0.719, 0.7628], ["O", 0.9373, 0.8433, 0.721], ["O", 0.7253, 0.3803, 0.8462], ["Ti", 0.8565, 0.6139, 0.9285], ["O", 0.746, 0.6763, 0.4904], ["O", 0.3243, 0.0468, 0.5292], ["N", 0.762, 0.9552, 0.6529], ["O", 0.9271, 0.615, 0.7197], ["La", 0.1346, 0.1056, 0.8745], ["O", 0.6602, 0.3392, 0.7448], ["O", 0.1483, 0.9195, 0.5666], ["O", 0.3824, 0.9246, 0.6691], ["Ti", 0.3837, 0.6244, 0.5803], ["Ti", 0.7378, 0.8904, 0.598], ["O", 0.7303, 0.2876, 0.498], ["La", 0.1345, 0.4077, 0.5351], ["O", 0.6122, 0.6232, 0.9928], ["O", 0.7836, 0.559, 0.785], ["O", 0.1035, 0.1911, 0.5765], ["N", 0.1931, 0.5096, 0.945], ["O", 0.3756, 0.3763, 0.9852], ["Ti", 0.2648, 0.2465, 0.6154], ["N", 0.9372, 0.5226, 0.8836], ["O", 0.278, 0.9575, 0.9522], ["Ti", 0.6265, 0.8548, 0.8175], ["O", 0.374, 0.3567, 0.4637], ["Ti", 0.2216, 0.8612, 0.7561], ["O", 0.4889, 0.8007, 0.9554], ["O", 0.1345, 0.3384, 0.8657], ["O", 0.9568, 0.4687, 0.4885], ["O", 0.4361, 0.7741, 0.5587], ["O", 0.6955, 0.7851, 0.7617], ["Ti", 0.3527, 0.7663, 0.6757], ["La", 0.5619, 0.4871, 0.7967], ["Ti", 0.05, 0.7097, 0.6947], ["O", 0.355, 0.2896, 0.5702], ["O", 0.9953, 0.3927, 0.6686], ["O", 0.1906, 0.2254, 0.4923], ["O", 0.5916, 0.1425, 0.676], ["La", 0.5284, 0.1951, 0.5404], ["O", 0.4157, 0.4253, 0.8602], ["La", 0.5331, 0.3546, 0.6786], ["O", 0.0428, 0.9827, 0.6485], ["Ti", 0.9814, 0.2923, 0.6172], ["O", 0.6064, 0.6832, 0.8394], ["O", 0.7537, 0.9473, 0.8366], ["Ti", 0.4568, 0.2525, 0.86], ["Ti", 0.1569, 0.0744, 0.5347], ["O", 0.1835, 0.8332, 0.6905], ["O", 0.5491, 0.9709, 0.7857], ["O", 0.878, 0.8695, 0.4622], ["Ti", 0.3692, 0.8825, 0.521], ["O", 0.9215, 0.3828, 0.5758], ["N", 0.5608, 0.2273, 0.9543], ["Ti", 0.6223, 0.6283, 0.6409], ["O", 0.4886, 0.2575, 0.8028], ["O", 0.7055, 0.7214, 0.6015], ["La", 0.5018, 0.0308, 0.9305], ["O", 0.8758, 0.8716, 0.9924], ["O", 0.8891, 0.8965, 0.5732], ["La", 0.2303, 0.7364, 0.9403], ["O", 0.3586, 0.7644, 0.7413], ["O", 0.6456, 0.0305, 0.5804], ["O", 0.4094, 0.5031, 0.7361], ["N", 0.9959, 0.298, 0.9454], ["O", 0.4965, 0.9292, 0.4866], ["O", 0.2692, 0.7996, 0.4853], ["N", 0.789, 0.483, 0.9573], ["Ti", 0.5635, 0.7275, 0.8963], ["O", 0.8533, 0.1982, 0.6419], ["O", 0.7278, 0.7158, 0.914], ["O", 0.1775, 0.9161, 0.8123]]}, "structure_after_r2scan": {"lattice_angstrom": [[10.88, 0.0, 0.0], [0.0, 10.88, 0.0], [0.0, 0.0, 30.482]], "sites_fractional": [["Si", 0.9813, 0.9746, 0.4471], ["Si", 0.2637, 0.272, 0.4448], ["Si", 0.0158, 0.5252, 0.4427], ["Si", 0.2243, 0.7246, 0.4415], ["Si", 0.5224, 0.007, 0.4445], ["Si", 0.7166, 0.2324, 0.4497], ["Si", 0.4811, 0.4699, 0.4509], ["Si", 0.7813, 0.7635, 0.4491], ["Si", 0.1247, 0.3787, 0.4003], ["Si", 0.3708, 0.1182, 0.4044], ["Si", 0.1181, 0.8705, 0.3999], ["Si", 0.3797, 0.6187, 0.4047], ["Si", 0.6185, 0.3712, 0.4019], ["Si", 0.8727, 0.1271, 0.4074], ["Si", 0.6341, 0.8673, 0.4033], ["Si", 0.8746, 0.6285, 0.3993], ["Si", 0.9969, 0.2483, 0.3587], ["Si", 0.2473, 0.9978, 0.3576], ["Si", 0.998, 0.7487, 0.3543], ["Si", 0.2529, 0.5019, 0.3566], ["Si", 0.4954, 0.2451, 0.3572], ["Si", 0.7521, 0.0014, 0.3584], ["Si", 0.5008, 0.7481, 0.3587], ["Si", 0.747, 0.4974, 0.3577], ["Si", 0.125, 0.125, 0.3123], ["Si", 0.375, 0.375, 0.3123], ["Si", 0.125, 0.625, 0.3123], ["Si", 0.375, 0.875, 0.3123], ["Si", 0.625, 0.125, 0.3123], ["Si", 0.875, 0.375, 0.3123], ["Si", 0.625, 0.625, 0.3123], ["Si", 0.875, 0.875, 0.3123], ["Si", 0.0, 0.0, 0.2677], ["Si", 0.25, 0.25, 0.2677], ["Si", 0.0, 0.5, 0.2677], ["Si", 0.25, 0.75, 0.2677], ["Si", 0.5, 0.0, 0.2677], ["Si", 0.75, 0.25, 0.2677], ["Si", 0.5, 0.5, 0.2677], ["Si", 0.75, 0.75, 0.2677], ["Si", 0.125, 0.375, 0.2231], ["Si", 0.375, 0.125, 0.2231], ["Si", 0.125, 0.875, 0.2231], ["Si", 0.375, 0.625, 0.2231], ["Si", 0.625, 0.375, 0.2231], ["Si", 0.875, 0.125, 0.2231], ["Si", 0.625, 0.875, 0.2231], ["Si", 0.875, 0.625, 0.2231], ["Si", 0.0, 0.25, 0.1785], ["Si", 0.25, 0.0, 0.1785], ["Si", 0.0, 0.75, 0.1785], ["Si", 0.25, 0.5, 0.1785], ["Si", 0.5, 0.25, 0.1785], ["Si", 0.75, 0.0, 0.1785], ["Si", 0.5, 0.75, 0.1785], ["Si", 0.75, 0.5, 0.1785], ["Si", 0.125, 0.125, 0.1338], ["Si", 0.375, 0.375, 0.1338], ["Si", 0.125, 0.625, 0.1338], ["Si", 0.375, 0.875, 0.1338], ["Si", 0.625, 0.125, 0.1338], ["Si", 0.875, 0.375, 0.1338], ["Si", 0.625, 0.625, 0.1338], ["Si", 0.875, 0.875, 0.1338], ["Si", 0.9983, 0.0027, 0.0873], ["Si", 0.2518, 0.248, 0.0893], ["Si", 0.0028, 0.4965, 0.0888], ["Si", 0.2506, 0.7485, 0.0883], ["Si", 0.5002, 0.0012, 0.0878], ["Si", 0.7531, 0.248, 0.088], ["Si", 0.4957, 0.5043, 0.0894], ["Si", 0.7468, 0.7561, 0.0908], ["Si", 0.131, 0.3721, 0.0435], ["Si", 0.3773, 0.1273, 0.0427], ["Si", 0.1269, 0.873, 0.0438], ["Si", 0.3697, 0.6252, 0.0407], ["Si", 0.6222, 0.3761, 0.0483], ["Si", 0.8797, 0.1316, 0.0387], ["Si", 0.6334, 0.8859, 0.0425], ["Si", 0.8684, 0.6238, 0.0499], ["Si", 0.0365, 0.2328, 0.9946], ["Si", 0.2336, 0.0168, 0.9989], ["Si", 0.9736, 0.7607, 0.0058], ["Si", 0.27, 0.4667, 0.9946], ["Si", 0.4918, 0.2743, 0.0], ["Si", 0.7831, 0.9834, 0.9924], ["Si", 0.5272, 0.7363, 0.0029], ["Si", 0.7253, 0.5208, 0.0055], ["O", 0.1275, 0.6193, 0.4609], ["O", 0.5507, 0.5019, 0.4959], ["N", 0.0289, 0.9154, 0.8844], ["O", 0.4169, 0.6435, 0.8981], ["O", 0.6223, 0.2597, 0.605], ["Ti", 0.1547, 0.1682, 0.7366], ["O", 0.0004, 0.1319, 0.7248], ["Ti", 0.7131, 0.1371, 0.6309], ["O", 0.5518, 0.7284, 0.6744], ["O", 0.6113, 0.1235, 0.4611], ["O", 0.2564, 0.0286, 0.7307], ["O", 0.5528, 0.8782, 0.8742], ["La", 0.7021, 0.1593, 0.8022], ["Ti", 0.1338, 0.3532, 0.8048], ["N", 0.7616, 0.0221, 0.9385], ["O", 0.1975, 0.1886, 0.6749], ["O", 0.7886, 0.0309, 0.7419], ["Ti", 0.0737, 0.8715, 0.6005], ["O", 0.1598, 0.1868, 0.8], ["O", 0.053, 0.7309, 0.6363], ["O", 0.0513, 0.0271, 0.491], ["O", 0.8959, 0.1371, 0.8703], ["Ti", 0.8608, 0.9844, 0.888], ["O", 0.9506, 0.7536, 0.813], ["O", 0.2232, 0.4993, 0.8021], ["O", 0.1596, 0.7179, 0.7603], ["O", 0.7068, 0.5029, 0.6708], ["O", 0.5498, 0.5551, 0.5979], ["O", 0.1306, 0.1171, 0.9811], ["O", 0.3524, 0.1416, 0.8794], ["Ti", 0.3081, 0.5924, 0.7586], ["Ti", 0.9052, 0.9971, 0.7045], ["Ti", 0.2533, 0.0247, 0.6639], ["O", 0.3293, 0.6768, 0.6287], ["La", 0.8657, 0.4183, 0.721], ["O", 0.3368, 0.0953, 0.6178], ["O", 0.165, 0.3896, 0.6133], ["La", 0.7642, 0.2665, 0.9244], ["O", 0.1999, 0.5707, 0.698], ["O", 0.3482, 0.3597, 0.6586], ["Ti", 0.1895, 0.4092, 0.6791], ["O", 0.1719, 0.3442, 0.7383], ["La", 0.7511, 0.4983, 0.524], ["O", 0.0066, 0.6903, 0.9592], ["Ti", 0.0787, 0.424, 0.9149], ["O", 0.9674, 0.3742, 0.7964], ["La", 0.607, 0.9329, 0.711], ["O", 0.1906, 0.6882, 0.869], ["O", 0.6042, 0.1746, 0.8716], ["Ti", 0.3256, 0.5644, 0.8566], ["Ti", 0.0898, 0.8094, 0.8424], ["O", 0.3991, 0.6341, 0.8096], ["Ti", 0.8693, 0.4722, 0.8326], ["O", 0.2882, 0.5711, 0.5452], ["Ti", 0.8717, 0.7226, 0.7633], ["O", 0.9665, 0.8464, 0.7232], ["O", 0.7389, 0.3801, 0.8453], ["Ti", 0.8656, 0.6092, 0.9302], ["O", 0.7484, 0.6855, 0.4921], ["O", 0.3249, 0.0701, 0.5237], ["N", 0.7931, 0.9597, 0.6561], ["O", 0.9442, 0.6216, 0.7177], ["La", 0.1392, 0.1167, 0.8806], ["O", 0.6832, 0.3418, 0.7463], ["O", 0.1893, 0.9142, 0.5596], ["O", 0.4117, 0.9271, 0.6672], ["Ti", 0.4041, 0.6354, 0.5771], ["Ti", 0.7772, 0.8943, 0.6009], ["O", 0.7261, 0.2895, 0.4992], ["La", 0.1425, 0.4295, 0.5336], ["O", 0.6163, 0.6195, 0.9919], ["O", 0.8053, 0.5627, 0.7856], ["O", 0.1158, 0.1966, 0.576], ["N", 0.2022, 0.5093, 0.9462], ["O", 0.3829, 0.3717, 0.9845], ["Ti", 0.2868, 0.2572, 0.6107], ["N", 0.9473, 0.5224, 0.8844], ["O", 0.2867, 0.9577, 0.9532], ["Ti", 0.6398, 0.8539, 0.8183], ["O", 0.3693, 0.369, 0.4633], ["Ti", 0.2464, 0.8593, 0.7554], ["O", 0.494, 0.7973, 0.955], ["O", 0.1503, 0.3451, 0.8655], ["O", 0.9579, 0.4749, 0.4887], ["O", 0.4371, 0.7927, 0.5601], ["O", 0.7179, 0.7869, 0.7627], ["Ti", 0.3785, 0.7677, 0.6749], ["La", 0.5784, 0.4884, 0.7971], ["Ti", 0.0774, 0.7093, 0.6944], ["O", 0.3686, 0.3005, 0.5645], ["O", 0.0188, 0.3851, 0.6699], ["O", 0.1836, 0.2405, 0.49], ["O", 0.617, 0.1389, 0.6803], ["La", 0.5367, 0.1755, 0.5413], ["O", 0.4273, 0.424, 0.8585], ["La", 0.5509, 0.3465, 0.682], ["O", 0.0967, 0.9869, 0.6422], ["Ti", 0.9978, 0.3008, 0.6147], ["O", 0.6194, 0.6828, 0.8395], ["O", 0.7662, 0.9458, 0.8379], ["Ti", 0.4605, 0.2516, 0.8564], ["Ti", 0.1616, 0.0983, 0.5283], ["O", 0.2117, 0.8334, 0.6908], ["O", 0.5646, 0.9703, 0.7858], ["O", 0.8781, 0.8743, 0.4629], ["Ti", 0.3504, 0.8924, 0.5242], ["O", 0.9383, 0.399, 0.5758], ["N", 0.5725, 0.2183, 0.9584], ["Ti", 0.6454, 0.6291, 0.6388], ["O", 0.5012, 0.2546, 0.8], ["O", 0.7439, 0.7273, 0.606], ["La", 0.5075, 0.032, 0.9304], ["O", 0.8822, 0.8705, 0.9908], ["O", 0.9287, 0.9052, 0.5757], ["La", 0.2435, 0.7349, 0.9419], ["O", 0.3845, 0.7637, 0.7403], ["O", 0.6771, 0.0266, 0.5825], ["O", 0.4283, 0.499, 0.7367], ["N", 0.0108, 0.2918, 0.9433], ["O", 0.4907, 0.9468, 0.4923], ["O", 0.2782, 0.8019, 0.483], ["N", 0.7966, 0.4778, 0.9585], ["Ti", 0.5748, 0.7262, 0.897], ["O", 0.8652, 0.2105, 0.638], ["O", 0.7376, 0.7109, 0.9152], ["O", 0.1968, 0.911, 0.8113]]}, "definitions": "The barrier for holes is the channel's valence edge less the insulator's, and that for electrons is the insulator's conduction edge less the channel's. By our own rule, the glass's valence edge passes over one filled level for every 20 anions, which in oxides usually puts it 0.2 to 0.7 eV under the highest, and with nitrogen can put it further. Its conduction edge passes over up to as many empty levels that are spread over fewer than ten atoms.", "run_times": ["r²SCAN and HSE06 on the channel's crystal in our DFT code (8 atoms): 26 s on 16 vCPUs (Intel Xeon).", "melt, quench and vibrations of the glass with PET-MAD, 6 runs (102 atoms): 1,131 to 2,560 s each on 4 vCPUs (AMD EPYC, Intel Xeon).", "r²SCAN relaxation of the glass in our DFT code, 6 runs (102 atoms): 212 to 563 s each on 16 vCPUs (AMD EPYC, Intel Xeon).", "levels of the glass in our DFT code, once with HSE06 and twice with dielectric-dependent PBE0, 6 runs (102 atoms): 344 to 578 s each on 16 vCPUs (AMD EPYC, Intel Xeon).", "melt and quench of the insulator on the channel with PET-MAD, 10 runs (214 atoms): 973 to 1,450 s each on 16 vCPUs (AMD EPYC, Intel Xeon).", "r²SCAN relaxation of the stack in our DFT code, 10 runs (214 atoms): 121 to 235 s each on 16 vCPUs (AMD EPYC, Intel Xeon)."]}